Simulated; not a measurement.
{"material": "amorphous La₂Hf₂O₇", "defect": "Ti in place of Hf", "method": "These results are calculated by density functional theory, in the hybrid HSE06 unless a key names another functional. The film is modelled by 6 periodic cells, with no surface, which were chosen from 8 for a low energy and a wide gap. First the learned potential PET-MAD-S 1.6 quenched them from the melt at about 80 K/ps, with springs to keep hot anions from pairing. r²SCAN then aged each by keeping whichever of over 100 local disturbances lowered it, and r²SCAN+rVV10 relaxed it to zero stress. Plain r²SCAN then relaxed its atoms once more. Each site is a random Hf atom of a cell. The film only relaxes about the defect, and isn't melted or annealed with it, so an impurity that was there during growth may be bonded otherwise. Our plane-wave PAW DFT code relaxed each charge at fixed volume and spin, first in r²SCAN (500 eV) from distorted starts and from the neighbouring charges' structures, and then in HSE06 (450 eV) from the best of those, at Γ. Spin–orbit coupling and zero-point motion are left out. Charged cells have Kumagai and Oba's correction, and vertical levels that of Gake et al., both in our own code, with the film's dielectric constants from perturbation theory in r²SCAN, at Γ in one to three of its cells.", "known_error": "In our tests, mostly on vacancies, H and main-group guests in oxides and nitrides, a site's thermodynamic level in HSE06 moved by 0.05 eV in VASP at the same structures (root mean square), by 0.2 in a cell four times as large, and by 0.2 with 60% more starts, which moved a mean of six sites by 0.1. Most hardly moved, and a few by 1 eV or more. Those starts moved HSE06's vertical levels by 0.4 eV, and formation energies in both HSE06 and r²SCAN by 0.2, apart from two sites in Si₃N₄. Where we compared them, HSE06's gaps of such cells lay from about 1.5 eV under measured ones (SiO₂ and AlN) to about 1 over (Nb₂O₅), so whether a level near an edge is in a real film's gap isn't settled.", "check_against_measurements": "In HSE06, eleven vertical levels in amorphous oxides were 0.9 eV from measured absorption, photoemission and detrapping energies (root mean square), which misses our bar of 0.6, though an absorption also has the attraction that these leave out. The error in a change was 1.2 eV, against 2.1 for predicting none. HSE06's thermodynamic levels in two silicate glasses failed against redox potentials in melts: under 80% of pairs were in order, and changes were worse than predicting none. A melt compensates each charge and these cells don't, and the errors follow the defect's charge, by about 1 eV for each unit.", "definitions": "A level is the Fermi level at which two relaxed charges are equal in energy, whatever barrier lies between them. A vertical level keeps the atoms of its first charge, and has no attraction between electron and hole. Each method's edges are its own highest filled and lowest empty levels of the same cell with nothing added. They can be tail states, and they and the film's own traps can lie on the miscoordinated atoms that a fast quench leaves. U is the level at which a charge gains an electron less that at which it loses one. It is given only at sites where every carrier is on or beside the defect, and the spin on the Ti changes in both steps with no bond between anions made or broken, so its mean needn't be the difference of the mean levels. A carrier counts as spread if under about half of it lies in a sphere of 15 atoms' volume. So small a cell can't hold a shallow, hydrogen-like state. A state with no unpaired electron is spin-restricted. Each method has its own state of each charge, which is the lowest that it found, except that one with a spread carrier has to be 0.7 eV lower to count, and one with a carrier trapped elsewhere 0.5 eV. Charges that weren't tried can be lower, as the film itself can trap further carriers. A bond is any contact within 0.45 Å of the covalent radii's sum that no third atom bridges at over 80°. Formation energies have the Fermi level at the method's own valence edge, and exchange atoms with ω-Ti and hcp Hf. They leave out what the glass itself gained, where undoing the defect shows a gain. If the Ti held all the change, its formal valence would be the charge plus 4. An atom's spin or share is that in its Voronoi cell.", "charges_tried": ["+1", "0", "−1", "−2"], "site": "5 of 6", "place_angstrom": [2.76, 11.02, 0.64], "bonds_of_the_Hf_that_was_there_in_r2scan": "O at 2.02, O at 2.03, O at 2.04, O at 2.05, O at 2.33, O at 2.46, O at 2.57 Å", "the_host_cells_atoms_by_number_of_bonds_in_r2scan": {"Hf": {"5": 2, "6": 14, "7": 4}, "La": {"5": 2, "6": 7, "7": 5, "8": 5, "9": 1}, "O": {"3": 24, "4": 44, "5": 2}}, "structure_before_relaxing_made_from_the_r2scan_host": {"lattice_angstrom": [[11.899, -0.365, -0.231], [-0.368, 11.691, 0.046], [-0.236, 0.042, 11.936]], "positions_angstrom": {"Hf1": [4.36, 4.83, 10.42], "Hf2": [-0.36, 4.42, 7.81], "Hf3": [10.73, 1.44, 4.86], "Hf4": [8.72, 1.17, 11.61], "Hf5": [6.65, 6.74, 0.29], "Hf6": [11.74, 10.72, 6.38], "Hf7": [5.4, 2.03, 7.09], "Hf8": [2.79, 7.73, 11.57], "Hf9": [5.61, 8.45, 5.95], "Hf10": [6.0, 10.25, 0.56], "Hf11": [6.5, 5.55, 7.18], "Hf12": [8.7, 8.66, 7.18], "Hf13": [7.12, 3.21, 9.58], "Hf14": [0.74, 11.74, 2.92], "Hf15": [0.23, 8.79, 0.29], "Hf16": [10.09, 6.16, 1.78], "Hf17": [4.62, 1.49, 10.52], "Hf18": [5.5, 7.94, 9.35], "Hf19": [1.85, 5.92, 2.36], "La20": [-0.14, 8.06, 8.84], "La21": [0.71, 4.79, 11.11], "La22": [3.4, 2.8, 1.83], "La23": [7.31, 3.71, 1.19], "La24": [11.99, 7.3, 4.8], "La25": [2.93, 6.33, 7.58], "La26": [9.12, 5.72, 10.31], "La27": [10.98, 2.93, 1.85], "La28": [7.02, 1.03, 3.57], "La29": [3.44, -0.05, 5.24], "La30": [1.87, 1.81, 8.21], "La31": [3.19, 10.28, 8.99], "La32": [7.8, 8.74, 3.3], "La33": [9.36, 0.71, 7.9], "La34": [5.45, 5.25, 4.05], "La35": [9.36, 4.45, 4.96], "La36": [8.66, 9.44, 10.55], "La37": [0.07, 0.48, 10.92], "La38": [1.88, 3.38, 5.0], "La39": [3.7, 8.69, 3.12], "O40": [1.29, 7.78, 7.06], "O41": [9.64, 0.12, 10.1], "O42": [6.62, 1.69, 10.95], "O43": [0.68, 1.42, 6.04], "O44": [7.0, 8.5, 1.05], "O45": [8.78, 3.09, 10.68], "O46": [7.85, 4.75, 8.45], "O47": [10.32, 2.72, 6.73], "O48": [5.09, 5.92, 8.73], "O49": [0.65, 10.6, 4.66], "O50": [2.71, 0.61, 10.42], "O51": [10.71, 8.88, 6.57], "O52": [8.85, 2.06, 4.51], "O53": [3.42, 2.11, 6.47], "O54": [6.28, 10.62, 2.55], "O55": [11.52, 3.2, 4.21], "O56": [5.49, 9.63, 10.47], "O57": [7.5, 9.18, 5.56], "O58": [4.84, 6.54, 6.11], "O59": [4.14, 9.15, 0.79], "O60": [2.59, 5.08, 9.62], "O61": [9.22, 4.46, 2.61], "O62": [2.23, 7.07, 4.05], "O63": [4.69, 6.82, 11.15], "O64": [7.81, 10.96, 0.09], "O65": [1.83, 11.06, 7.26], "O66": [4.22, 9.64, 5.16], "O67": [-0.05, 6.1, 2.98], "O68": [11.06, 9.44, 10.42], "O69": [7.27, 1.94, 8.03], "O70": [8.5, 1.77, 1.54], "O71": [8.41, 5.88, 0.6], "O72": [2.38, 1.5, 3.67], "O73": [8.27, 10.13, 8.27], "O74": [9.85, 11.44, 5.93], "O75": [7.48, 5.72, 5.44], "O76": [6.91, 7.59, 7.59], "O77": [1.32, 3.99, 1.63], "O78": [6.42, 4.71, 10.98], "O79": [11.2, 5.35, 9.08], "O80": [2.66, 5.85, 12.44], "O81": [10.92, 1.37, 0.15], "O82": [5.02, 3.19, 9.2], "O83": [7.24, 7.44, 10.39], "O84": [5.66, 3.89, 6.37], "O85": [4.77, 9.0, 7.75], "O86": [11.01, 5.53, 6.2], "O87": [10.32, 7.76, 0.46], "O88": [5.79, 7.75, 3.93], "O89": [1.85, 9.72, 11.23], "O90": [11.32, 0.68, 3.07], "O91": [0.34, 10.52, 1.32], "O92": [1.78, 7.91, 1.48], "O93": [3.21, 4.65, 3.4], "O94": [5.77, 2.87, 2.82], "O95": [1.49, 4.3, 7.12], "O96": [9.46, 7.66, 8.78], "O97": [2.02, 0.97, 1.05], "O98": [0.25, 3.07, 9.37], "O99": [-0.05, 0.22, 8.43], "O100": [5.94, 5.64, 1.81], "O101": [0.79, 7.34, 10.96], "O102": [4.95, 0.15, 0.26], "O103": [3.96, 3.14, 11.55], "O104": [9.7, 7.32, 3.42], "O105": [10.92, 4.94, 0.22], "O106": [3.21, 7.97, 9.54], "O107": [2.75, 10.79, 2.68], "O108": [4.66, 0.71, 8.61], "O109": [5.71, 0.85, 5.55], "Ti110": [2.76, 11.02, 0.64]}}, "gap_in_hse06_ev": 5.45, "gap_in_r2scan_ev": 4.37, "levels": [{"charges": "+1/0", "above_valence_edge_in_hse06_ev": 0.87, "below_conduction_edge_in_hse06_ev": 4.58, "above_valence_edge_in_r2scan_ev": -0.08, "notes_on_hse06": ["Here a carrier lies mainly on the film's atoms beyond the defect's first neighbours at charge +1, in a trap that the film has anyway or that the defect made."]}, {"charges": "0/−1", "above_valence_edge_in_hse06_ev": 3.8, "below_conduction_edge_in_hse06_ev": 1.65, "above_valence_edge_in_r2scan_ev": 3.24}, {"charges": "−1/−2", "above_valence_edge_in_hse06_ev": 4.79, "below_conduction_edge_in_hse06_ev": 0.66, "above_valence_edge_in_r2scan_ev": 4.02}], "vertical_levels": [{"from_charge": "0", "to_charge": "−1", "above_valence_edge_in_hse06_ev": 5.27, "below_conduction_edge_in_hse06_ev": 0.18}, {"from_charge": "−1", "to_charge": "0", "above_valence_edge_in_hse06_ev": 2.41, "below_conduction_edge_in_hse06_ev": 3.04}, {"from_charge": "−2", "to_charge": "−1", "above_valence_edge_in_hse06_ev": 3.6, "below_conduction_edge_in_hse06_ev": 1.85}], "u_by_charge_in_hse06_ev": {"−1": 0.99}, "states_in_hse06": [{"charge": "+1", "unpaired_electrons": 1, "carriers": "some trapped elsewhere in the film", "lowest_of_the_charges_tried_at_fermi_levels": "below 0.87 eV", "formation_energy_in_r2scan_ev": 0.82, "correction_included_in_hse06_ev": -0.07, "bonds_of_the_added_Ti": "O at 1.85, O at 1.85, O at 1.86, O at 1.88, O at 2.18 Å", "atoms_with_most_spin": [{"atom": "O81", "spin": 0.58, "from_the_added_atom_angstrom": 4.9, "bonds": "Hf at 2.15, La at 2.41, La at 2.43 Å"}, {"atom": "O41", "spin": 0.38, "from_the_added_atom_angstrom": 5.7, "bonds": "Hf at 2.09, La at 2.38, La at 2.44, La at 2.60 Å"}], "other_minima": [{"uncorrected_energy_over_this_in_hse06_ev": 0.12, "unpaired_electrons": 1}, {"uncorrected_energy_over_this_in_hse06_ev": 0.29, "unpaired_electrons": 1}, {"uncorrected_energy_over_this_in_hse06_ev": 0.79, "unpaired_electrons": 1, "carriers": "on or beside the defect"}], "unpaired_electrons_tried_in_either_method": [1], "starts": {"HSE06": 5, "r²SCAN": 12}, "largest_force_ev_per_angstrom": 0.04, "relaxed_positions_of_atoms_that_moved_over_0.15_angstrom": {"Hf2": [-0.38, 4.53, 7.71], "Hf12": [8.72, 8.81, 7.24], "La33": [9.56, 0.87, 8.03], "La37": [0.38, 0.28, 10.96], "O41": [9.89, 0.2, 10.29], "O50": [2.65, 0.87, 10.14], "O64": [7.73, 10.97, -0.08], "O73": [8.38, 10.28, 8.4], "O81": [10.95, 1.29, 0.0], "O86": [10.92, 5.57, 6.06], "O87": [10.32, 7.66, 0.31], "O89": [1.85, 9.93, 11.49], "O91": [0.01, 10.42, 1.49], "O97": [2.14, 0.67, 0.99], "O98": [0.16, 3.21, 9.24], "O108": [4.84, 0.66, 8.65], "Ti110": [2.91, 10.9, 0.87]}}, {"charge": "0", "unpaired_electrons": 0, "lowest_of_the_charges_tried_at_fermi_levels": "above 0.87 eV and below 3.80 eV", "formation_energy_in_r2scan_ev": 0.74, "bonds_of_the_added_Ti": "O at 1.84, O at 1.85, O at 1.86, O at 1.88, O at 2.22 Å", "unpaired_electrons_tried_in_either_method": [0], "starts": {"HSE06": 2, "r²SCAN": 10}, "largest_force_ev_per_angstrom": 0.031, "relaxed_positions_of_atoms_that_moved_over_0.15_angstrom": {"La37": [0.19, 0.42, 10.99], "O50": [2.65, 0.85, 10.15], "O89": [1.86, 9.92, 11.49], "O91": [-0.01, 10.47, 1.48], "O97": [2.14, 0.7, 0.99], "O108": [4.83, 0.65, 8.64], "Ti110": [2.89, 10.93, 0.84]}}, {"charge": "−1", "unpaired_electrons": 1, "carriers": "on or beside the defect", "lowest_of_the_charges_tried_at_fermi_levels": "above 3.80 eV and below 4.79 eV", "formation_energy_in_r2scan_ev": 3.98, "correction_included_in_hse06_ev": 0.21, "bonds_of_the_added_Ti": "O at 1.92, O at 1.93, O at 2.01, O at 2.03, O at 2.33, O at 2.49 Å", "atoms_with_most_spin": [{"atom": "Ti110", "spin": 0.84}], "other_minima": [{"uncorrected_energy_over_this_in_hse06_ev": 0.13, "unpaired_electrons": 1}], "unpaired_electrons_tried_in_either_method": [1], "starts": {"HSE06": 3, "r²SCAN": 9}, "largest_force_ev_per_angstrom": 0.024, "relaxed_positions_of_atoms_that_moved_over_0.15_angstrom": {"Hf1": [4.51, 4.71, 10.34], "Hf5": [6.54, 7.04, 0.44], "Hf8": [2.97, 7.62, 11.61], "Hf13": [7.23, 3.09, 9.41], "Hf15": [0.43, 8.82, 0.28], "La26": [8.97, 5.75, 10.3], "La33": [9.48, 0.73, 8.06], "La36": [8.8, 9.39, 10.7], "O41": [9.79, -0.07, 10.23], "O44": [7.43, 8.69, 1.05], "O45": [9.01, 2.64, 10.09], "O56": [5.37, 9.54, 10.52], "O59": [4.76, 8.45, 0.95], "O60": [2.69, 4.96, 9.66], "O63": [4.78, 6.64, 11.07], "O68": [11.34, 9.42, 10.36], "O69": [7.28, 1.83, 7.84], "O70": [8.52, 1.93, 1.4], "O71": [8.3, 6.05, 0.63], "O78": [6.65, 4.55, 10.82], "O87": [10.49, 7.76, 0.38], "O89": [2.24, 9.67, 11.48], "O102": [4.95, 0.02, 0.17], "O103": [4.18, 3.1, 11.6], "O105": [10.73, 4.89, 0.15], "Ti110": [2.66, 11.24, 0.57]}}, {"charge": "−2", "unpaired_electrons": 2, "carriers": "on or beside the defect", "lowest_of_the_charges_tried_at_fermi_levels": "above 4.79 eV", "formation_energy_in_r2scan_ev": 8.0, "correction_included_in_hse06_ev": 0.55, "bonds_of_the_added_Ti": "O at 2.05, O at 2.08, O at 2.11, O at 2.15, O at 2.42, O at 2.49 Å", "atoms_with_most_spin": [{"atom": "Ti110", "spin": 1.53}], "other_minima": [{"uncorrected_energy_over_this_in_hse06_ev": 0.55, "unpaired_electrons": 0}], "unpaired_electrons_tried_in_either_method": [0, 2], "starts": {"HSE06": 2, "r²SCAN": 11}, "largest_force_ev_per_angstrom": 0.031, "relaxed_positions_of_atoms_that_moved_over_0.15_angstrom": {"Hf1": [4.52, 4.7, 10.34], "Hf5": [6.55, 7.03, 0.43], "Hf8": [2.97, 7.62, 11.59], "Hf13": [7.22, 3.07, 9.4], "Hf15": [0.47, 8.82, 0.26], "La26": [8.97, 5.75, 10.29], "La31": [3.24, 10.23, 9.14], "La33": [9.5, 0.74, 8.09], "La36": [8.82, 9.38, 10.72], "La37": [0.18, 0.51, 11.08], "O41": [9.81, -0.09, 10.26], "O44": [7.45, 8.68, 1.06], "O45": [9.01, 2.6, 10.05], "O50": [2.67, 0.76, 10.38], "O56": [5.38, 9.5, 10.52], "O59": [4.77, 8.44, 0.94], "O60": [2.7, 4.93, 9.66], "O63": [4.79, 6.63, 11.07], "O68": [11.34, 9.42, 10.36], "O69": [7.28, 1.82, 7.84], "O70": [8.52, 1.92, 1.41], "O71": [8.3, 6.04, 0.62], "O75": [7.42, 5.62, 5.33], "O78": [6.66, 4.54, 10.81], "O87": [10.52, 7.75, 0.37], "O89": [2.22, 9.61, 11.37], "O92": [1.95, 7.89, 1.47], "O97": [1.87, 1.17, 1.14], "O102": [5.0, 0.0, 0.15], "O103": [4.22, 3.11, 11.63], "O105": [10.72, 4.87, 0.14], "Ti110": [2.64, 11.2, 0.66]}}]}